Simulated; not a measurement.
{"material": "amorphous Sn₀.₈Al₀.₂O₁.₉ on 4H-SiC", "family": "amorphous insulators on GaN and silicon carbide", "design": {"channel": "4H-SiC", "host": "Sn", "guest": "Al", "share": 0.2, "nitrogen": 0}, "what": "band alignment of amorphous Sn₀.₈Al₀.₂O₁.₉ on 4H-SiC(0001)", "method": "The line-up is the mean of 10 stacks in r²SCAN, and the insulator's edges are the median of 6 vibrating cells in dielectric-dependent PBE0. All were quenched with the learned potential PET-MAD. The channel's edges are HSE06's, with spin–orbit coupling. The code is our DFT code, but for the channel's lattice and spin–orbit shift and the permittivity, which are VASP's. The interfaces are abrupt, with no interlayer. A stack has a gap if r²SCAN gives it over 0.3 eV at its one k-point. The others are averaged in, and the barriers are unsound if they are the majority. The optical permittivity is from r²SCAN in VASP.", "check_against_measurements": {"summary": "Barriers for holes were compared with 18 photoemission values from three groups, mostly of simple oxides on GaN. A change of insulator within one group's values was 0.63 eV off, against 1.03 eV for predicting no change, but among the metal oxides alone it was hardly better than predicting no change. Barriers for electrons failed the same check (1.6 eV off, no better than no change), and oxynitrides, the interface's own dipole and the other properties are unchecked.", "properties": {"barrier for holes": {"bar": "missed, with an error in a change of 0.63 eV, where 0.5 was allowed and predicting no change gives 1.03", "least_change_taken_as_resolved": "0.65 eV"}}, "failed": {"barrier for electrons": "an error in a change of 1.63 eV, against a bar of 0.50 and 1.60 for predicting no change"}}, "known_limit": "Against 12 measured cases on GaN and SiC, ten of this method's conduction edges were within about 0.8 eV, as often high as low. MgO's was about 3 eV too low, and that of an oxide of Al and Ti 1.5 eV too high. So a change in the barrier for electrons between insulators was no better than predicting none.", "caveats": ["By our own rule, a cell is partly crystallised if its cations' strongest Bragg peak is over half a perfect crystal's. Glassy ones have 0.15 to 0.4 of it, and some lie between.", "The hybrid's gaps of these glasses can miss those of real films by about 2 eV either way. Silica's is 9.9 eV against a measured 8.9 (Afanas'ev and Stesmans, 2000), and MgO's barriers on GaN are 2.3 eV for holes and 0.1 for electrons, against a measured 1.2 and 2.8 (Supardan and colleagues, 2019)."], "percent_of_stacks_with_a_gap": 90.0, "channel_gap_ev": 3.137, "values": {"electron_barrier_ev": -1.864, "hole_barrier_ev": 2.181, "insulator_gap_ev": 3.454, "density_g_cm3": 5.718, "optical_permittivity": 3.851}, "standard_errors_of_sampling": {"electron_barrier_ev": 0.154, "hole_barrier_ev": 0.161, "insulator_gap_ev": 0.135, "density_g_cm3": 0.056, "optical_permittivity": 0.051}, "partly_crystallised_but_counted_with_the_rest": {"stacks": "0 of 10", "cells_of_the_glass": "0 of 6"}, "definitions": "The barrier for holes is the channel's valence edge less the insulator's, and that for electrons is the insulator's conduction edge less the channel's. By our own rule, the glass's valence edge passes over one filled level for every 20 anions, which in oxides usually puts it 0.2 to 0.7 eV under the highest, and with nitrogen can put it further. Its conduction edge passes over up to as many empty levels that are spread over fewer than ten atoms.", "run_times": ["r²SCAN and HSE06 on the channel's crystal in our DFT code (8 atoms): 8 s on 16 vCPUs (Intel Xeon).", "melt, quench and vibrations of the glass with PET-MAD, 6 runs (116 atoms): 1,803 to 2,078 s each on 4 vCPUs (AMD EPYC).", "r²SCAN relaxation of the glass in our DFT code, 6 runs (116 atoms): 131 to 1,586 s each on 16 vCPUs (AMD EPYC, Intel Xeon).", "levels of the glass in our DFT code, once with HSE06 and twice with dielectric-dependent PBE0, 6 runs (116 atoms): 427 to 1,094 s each on 16 vCPUs (AMD EPYC, Intel Xeon).", "melt and quench of the insulator on the channel with PET-MAD, 10 runs (296 atoms): 557 to 1,936 s each on 16 vCPUs (AMD EPYC, Intel Xeon).", "r²SCAN relaxation of the stack in our DFT code, 10 runs (392 atoms): 195 to 640 s each on 16 vCPUs (AMD EPYC, Intel Xeon)."]}